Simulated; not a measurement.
{"formula": "K2ZrSnTe4", "space_group": "P2/m", "property": "band gap", "method": {"name": "HSE06, without phonons or spin–orbit coupling, but for the values that name the coupling", "program": "dft", "known_error": "In our tests on 27 semiconductors to which it gave under 1 eV, HSE06 missed the measured gap by 0.2 eV on average."}, "notes": ["The change that spin–orbit coupling makes to the gap is from HSE06 made self-consistent with it.", "In our tests on 16 gaps under 4 eV, HSE06 with the coupling was 0.2 eV narrower than measured on average, and it can be 1 eV narrower in an ionic crystal.", "Coordinates of k are in the reciprocal axes of the conventional cell."], "caution": "Some of these results are doubtful; see the notes after them.", "structure": {"cell": {"a": 7.79, "b": 4.358, "c": 8.331, "beta": 106.6}, "sites": [["K", "1a", 0, 0, 0], ["K", "1e", 0.5, 0.5, 0], ["Zr", "1f", 0, 0.5, 0.5], ["Sn", "1g", 0.5, 0, 0.5], ["Te", "2m", 0.2198, 0, 0.7009], ["Te", "2n", 0.2444, 0.5, 0.2938]], "relaxed_in": "r²SCAN+rVV10", "starting_structure": "a calculated one from the Alexandria database"}, "values": {"band_gap_eV": 0.24, "gap_type": "indirect", "valence_top_at": "zone-boundary point k = (0.5, 0, 0)", "conduction_bottom_at": "Γ", "least_direct_gap_eV": 0.39, "least_direct_gap_at": "zone-boundary point k = (0.5, 0, 0)", "band_gap_with_spin_orbit_eV": 0.18, "least_direct_gap_with_spin_orbit_eV": 0.32}, "ground_state": {"method": "r²SCAN+rVV10", "program": "dft", "energy_above_hull_meV_per_atom": 0, "band_gap_eV": 0.0, "band_gap_with_spin_orbit_eV": 0.0, "magnetic_order": "none"}, "notes_on_the_results": {"notes": ["In so narrow a gap the coupling may have inverted the bands, which this calculation doesn't check.", "The remaining notes are on the crystal's structure and ground state.", "The ground state's bands, in r²SCAN+rVV10, touch or overlap only slightly, and that functional can close a real gap."]}, "run_times": {"this_property": ["HSE06 single point with band energies, 9 runs (8 atoms): from 8 s (16 k-points, bands at 2 k-points) to 37 s (54 k-points, bands at 5 k-points) on 16 vCPUs, summing to 2.4 min.", "HSE06+SOC single point with band energies, 3 runs (8 atoms, 45 k-points): from 54 s (bands at 1 k-point) to 90 s (bands at 7 k-points) on 32 vCPUs (AMD EPYC), summing to 3.9 min.", "Together these used 2.7 vCPU-hours."]}}